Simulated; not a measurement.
{"formula": "Cr2AlB2", "space_group": "Cmmm", "property": "magnetic ordering temperature, exchange couplings and magnons", "method": {"name": "r²SCAN linear response, with a classical Monte Carlo", "program": "The DFT code and UppASD 6.0.2"}, "notes": ["The spins are turned slightly, with all the electrons free to relax, and the energy is mapped on E = −Σ J e·e over pairs of unit vectors, so a positive J favours parallel spins.", "The response is on a k-mesh of 1,008 points, with 112 empty bands and a smearing of 0.1 eV.", "The model leaves out anisotropy, which can hold a collinear order against a small gain.", "The Curie–Weiss temperature is much rougher than an ordering temperature, and can have the wrong sign where couplings compete.", "A coupling's neighbours are the number of such pairs that an atom of its first site has, on average.", "The remaining notes are on the crystal's structure and ground state.", "r²SCAN can give a metal moments that are too large, or that the real one lacks, and can choose the wrong order."], "caution": "Some of these results are doubtful; see the notes after them.", "values": {"neel_temperature_K": null, "mean_field_temperature_K": null, "curie_weiss_temperature_K": 198, "model_keeps_the_order": false, "magnon_bandwidth_meV": null, "mean_spins_with_what_they_induce_μB": {"Cr": 0.78}, "chief_couplings": [{"pair": "Cr–Cr", "distance_Å": 2.68, "neighbours": 1, "spins": "opposed", "J_meV": 24.0}, {"pair": "Cr–Cr", "distance_Å": 2.68, "neighbours": 1, "spins": "parallel", "J_meV": 4.9}, {"pair": "Cr–Cr", "distance_Å": 2.92, "neighbours": 2, "spins": "opposed", "J_meV": -7.3}, {"pair": "Cr–Cr", "distance_Å": 2.92, "neighbours": 2, "spins": "opposed", "J_meV": 5.3}, {"pair": "Cr–Cr", "distance_Å": 3.25, "neighbours": 1, "spins": "opposed", "J_meV": -4.4}, {"pair": "Cr–Cr", "distance_Å": 3.97, "neighbours": 2, "spins": "parallel", "J_meV": 8.4}, {"pair": "Cr–Cr", "distance_Å": 3.97, "neighbours": 2, "spins": "opposed", "J_meV": 0.6}, {"pair": "Cr–Cr", "distance_Å": 4.13, "neighbours": 4, "spins": "parallel", "J_meV": 1.9}, {"pair": "Cr–Cr", "distance_Å": 4.37, "neighbours": 2, "spins": "parallel", "J_meV": 2.4}, {"pair": "Cr–Cr", "distance_Å": 4.37, "neighbours": 2, "spins": "parallel", "J_meV": 1.4}, {"pair": "Cr–Cr", "distance_Å": 5.86, "neighbours": 2, "spins": "parallel", "J_meV": -10.8}, {"pair": "Cr–Cr", "distance_Å": 9.18, "neighbours": 2, "spins": "opposed", "J_meV": 5.4}, {"pair": "Cr–Cr", "distance_Å": 9.18, "neighbours": 2, "spins": "parallel", "J_meV": -1.2}]}, "structure": {"cell": {"a": 2.917, "b": 10.999, "c": 2.928}, "sites": [["Cr", "4i", 0, 0.1478, 0], ["Al", "2c", 0.5, 0, 0.5], ["B", "4j", 0, 0.2945, 0.5]], "relaxed_in": "r²SCAN", "starting_structure": "a calculated one from the Materials Project"}, "ground_state": {"method": "r²SCAN", "program": "dft", "energy_above_hull_meV_per_atom": 0, "magnetic_order": "antiferromagnetic"}, "notes_on_the_results": {"notes": ["With all its spins parallel, the crystal lies 4.6 meV per spin above this order in r²SCAN, which is far more than in the model. So its spins don't follow the model, and none of these values can be relied on.", "In this calculation it is a metal.", "All of one atom's couplings add up to: Cr −2.80 meV. In such a sum each counts as positive where it favours this order. The model fades them out between 7 and 14 Å, and each sum is of the faded ones, though the chief couplings are given whole. Couplings that aren't listed change these sums markedly. Pairs that the crystal's symmetry relates have different couplings in this order, which no Heisenberg model would give. The couplings are therefore averaged for all but the magnons, and then add up to: Cr +4.25 meV. In the model, parallel spins lie 23 meV per spin below this order, with the structure held.", "Cooled in UppASD, the model ends in a spiral or canted state, 29 meV per spin below this order. That gain is 93.1% of the cooled state's energy. In that state the Cr–Cr pairs at 2.68 Å that are opposed in this order have a mean cosine of +0.42, and the Cr–Cr pairs at 5.86 Å that are parallel in this order have a mean cosine of −0.83.", "In a classical Monte Carlo (UppASD) the cooled state orders at 140 K, against 237 K in mean field. Since that state isn't the collinear order that was calculated, neither of its temperatures is given as a value. Couplings from small turns may not hold so far from the calculated order, so they suggest only that turning some spins would lower it. Moments this small change their size as they turn, which the model leaves out, so the temperatures may be wrong by a factor of two or more."]}, "run_times": {"this_property": ["r²SCAN single point (10 atoms, 192 k-points, spin-polarised, light settings): 11 s on 4 vCPUs (AMD EPYC).", "r²SCAN single point with exchange couplings (10 atoms, 1,008 k-points, spin-polarised): 32 min on 16 vCPUs (AMD EPYC).", "UppASD, classical Heisenberg Monte Carlo temperature scan with the model's ground state (4 spins and 958 couplings per cell, supercells of some thousands of spins): 96 s on 16 vCPUs (AMD EPYC).", "Together these used 9.0 vCPU-hours."]}}